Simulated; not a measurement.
{"formula": "Cs3KAs2O5", "space_group": "Cm", "property": "band gap", "method": {"name": "HSE06, without phonons or spin–orbit coupling, but for the values that name the coupling", "program": "dft", "known_error": "In our tests on 150 semiconductors to which it gave 1 to 4 eV, HSE06 missed the measured gap by 0.3 eV on average, and was up to about 1 eV too narrow in ionic ones."}, "values": {"band_gap_eV": 3.78, "gap_type": "direct", "valence_top_at": "Γ", "conduction_bottom_at": "Γ", "least_direct_gap_eV": 3.78, "band_gap_with_spin_orbit_eV": 3.78}, "structure": {"cell": {"a": 10.761, "b": 6.5, "c": 7.704, "beta": 98.03}, "sites": [["Cs", "2a", 0, 0, 0], ["Cs", "2a", 0.3171, 0, 0.337], ["Cs", "2a", 0.6535, 0, 0.6591], ["K", "2a", 0.3338, 0, 0.837], ["As", "2a", 0.6921, 0, 0.1379], ["As", "2a", 0.9516, 0, 0.5079], ["O", "2a", 0.8, 0, 0.3491], ["O", "4b", 0.2434, 0.29, 0.0292], ["O", "4b", 0.4222, 0.2909, 0.6346]], "relaxed_in": "r²SCAN", "starting_structure": "a calculated one from the Open Quantum Materials Database"}, "ground_state": {"method": "r²SCAN", "program": "dft", "energy_above_hull_meV_per_atom": 57, "band_gap_eV": 3.03, "magnetic_order": "none"}, "notes_on_the_results": {"notes": ["Spin–orbit coupling doesn't change the gap in r²SCAN on this structure, and so is taken not to change HSE06's."]}, "run_times": {"this_property": ["HSE06 single point with band energies (11 atoms, 18 k-points, bands at 4 k-points): 8 s on 16 vCPUs (AMD EPYC).", "r²SCAN+SOC single point with band energies (11 atoms, 36 k-points, with a search for the band edges over many further k-points): 21 s on 16 vCPUs (AMD EPYC).", "Together these used 7.7 vCPU-minutes.", "Of these, the runs added for a study of the band edges with spin–orbit coupling (methods run: r²SCAN+SOC) used 5.6 vCPU-minutes.", "A calculation may also rest on runs that weren't added for it."]}}